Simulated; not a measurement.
{"subject": "A step of wet etching: the Cd–S bond of Cd(OH)(H₂O)₂–SH, attacked in water by H₃O⁺ (hydrolysis), with 3 further water molecules", "context": "The cluster is a free molecule that stands for one site of CdS, with no lattice to hold it. A metal starts with at most four neighbours here, fewer than it has in many solids, and so may react far more easily than its film. Its levels include its uptake of water, which is taken to be fast, so they aren't like for like with a nonmetal's. It can take up only the case's own few waters, which it shares with any second metal, so it may still have too few. The etchant is met in acid baths. Clusters and etchants are crossed systematically, so this needn't be a workable etch, and one step's rate isn't a film's etch rate.", "cluster_smiles": "[OH][Cd:1](<-[OH2])(<-[OH2])[SH:2]", "etchant_smiles": "[OH3+:3]", "numbered_atoms": "1 is the centre, 2 leaves it, and 3 or an atom like it attacks. Protons on N, O, S and halogens are free to move, so the names are of the starting forms.", "total_charge": 1, "method": {"search": "A learned potential (OrbMol-v2), with a correction for the solvent that we fitted to DFT, searched at random for the complexes, intermediates and saddles, with protons passing directly or by way of the other molecules. It kept only paths on which the named etchant breaks the named bond, though a water may bind the centre too, and which leave the cluster's other bonds whole. So an attack by another of the molecules, on another bond or on a capping group may be faster. Most of that search ran on a quicker network that we taught to copy the potential, which then refined the lowest. A second search tried more of the waters on each metal, and other ways of sharing them and their protons, at the minima and saddles of the likelier paths, and a third did so again at those that then seemed to decide the barrier. DFT converged those that seemed clearly lower, and ωB97M-V chose among them. B3LYP-D4 binds each of a metal's ligands about 10 kJ/mol more weakly than ωB97M-V. That, and its liking for H₃O⁺, were then allowed for in choosing those forms, the paths and the side wells. All structures are closed shells, so no path by way of radicals, or of the solid's own electrons and holes, was searched.", "structures_and_vibrations": "B3LYP-D4 in PySCF, in a C-PCM continuum of water with SMD's radii (but at least 2 Å for metals), then converged the lowest candidates, followed each saddle downhill to both its ends by relaxations in short steps, and gave the vibrations, by differences of its forces. Its basis is def2-SVP on H to F, and def2-TZVP on heavier atoms without the main groups' f functions, with diffuse functions on N, chalcogens and halogens. Every structure, vibration and energy here is from DFT or beyond. ", "energies": "Final energies are single points by PySCF, in the def2-TZVPD basis with density fitting, in SMD's continuum of water at 25 °C, with SMD18's radii for Br and I and at least 2 Å for each metal. Elements past Kr have def2's scalar-relativistic core potentials, and there is no other relativity, no spin–orbit coupling and no counterpoise correction. The second continuum is C-PCM, with 1.2 times the van der Waals radii (1.32 Å for H, and at least 2.4 Å for metals) and no surface tensions. The values in a vacuum are on the same structures. There most ions with two or more negative charges don't bind their last electrons, which only the basis holds in. CCSD(T) is a composite estimate of its basis limit in a vacuum, with ωB97M-V's solvation energy added: Hartree–Fock in quadruple zeta, MP2's correlation extrapolated from triple and quadruple zeta (both by PySCF), and Psi4's DLPNO-CCSD(T) less its local MP2 in triple zeta, with its normal cut-offs, but for a tight one on pairs and looser ones on triples. The bases are jun-cc-pV(n+d)Z for H, B to F and Al to Cl, cc-pwCVnZ for the d block, and aug-cc-pwCVnZ less its highest diffuse shell for the heavier p block, with core potentials from Cu on. The d block's outer cores and the heavier p block's d shells are correlated, and other cores are frozen. On 14 small reactions of ours, the local approximation was 0.014 eV (0.6% of their mean size) from canonical CCSD(T) on average, and at most 0.04 eV (3%), and bound every complex a little too weakly.", "charges_and_bond_orders": "Charges, Wiberg's bond orders (both in intrinsic atomic orbitals) and frontier levels are ωB97M-V's in SMD. Atoms are numbered by their lines in that point's own structure, and angles are in degrees.", "free_energies": "A free energy adds to each method's energy the zero-point and thermal terms of a rigid rotor and harmonic oscillator, with Grimme's free-rotor entropy for soft modes, at 1 mol/L. Each state is the lowest arrangement that was found for it, with no symmetry number or entropy of conformers, so values are for one bond. Changes of conformer and of hydrogen bonds, the moves of protons away from an intermediate's centre or within the reactants' and products' complexes, and a metal's uptake of water are all taken to be fast.", "barriers_and_rates": "The barrier is the largest rise in free energy along the path, from the separate reactants, their complex, or any intermediate that is reached before that rise's top. B3LYP-D4, with estimated thermal terms, judges which minima off the path are so reached. But where such a minimum seemed deep enough to raise the barrier, and its way in lay within about 30 kJ/mol of that top, ωB97M-V at 25 °C settles it for all methods. Every method's barrier is along the path that is lowest by ωB97M-V, which needn't be its own lowest. Rates are Eyring's, with no tunnelling or recrossing. The continuum is that of pure water at 25 °C at every temperature, which is a rough stand-in for a hot or concentrated bath, and its own entropy is counted in the energy. Bringing molecules together costs a gas's entropy here, so a barrier from the separate reactants probably grows too fast with temperature, by roughly 15 kJ/mol in 100 K, and these rates give no reliable activation energy."}, "known_errors": "These calculations missed their check against measurements, in every method. On 31 measured rates of molecules in water, ωB97M-V's barriers are 13 kJ/mol (17%) off on average, which is over a hundredfold in rate. It orders 49 of 53 clearly different pairs of molecules' rates rightly, but its differences are about as far off as the measured ones are large. Against 19 etch rates of Si, Ge and their compounds, each taken as one site's barrier, it's 27 kJ/mol (30%) off, and orders only 16 of 21 clear pairs rightly, so it doesn't predict selectivities. Its 22 activation energies are 30 kJ/mol (51%) too low on average. No molecule tested an oxidation, fluoride's attack on Si, or any bond of Si or Ge but Si–O, and nothing tested HfO₂, ZrO₂, a low-k film or any III–V compound but AlN. For metals, ωB97M-V's barriers are 15 kJ/mol (29%) too low on average for eight exchanges on dissolved Al and Ga. Against nine etch rates of metals' oxides they are 44 (54%) too low, and order only 8 of 14 clear pairs rightly. Water's own path also runs in such a bath, so a barrier above water's doesn't mean that this etchant slows the step. In our own tests, three new searches in place of the one, with an earlier and less thorough way of following them up, moved 102 barriers by 4 kJ/mol (6%) on average, 13 of them by over 10, and by at most 26. Converging and vibrating the structures again in a triple-zeta basis on every atom moved 21 smaller cases' barriers by 1.2 kJ/mol (1.4%) on average, and by at most 4. The forces leave out the grid's response. Adding it, on a finer grid, moved 34 structures' free energies by 0.3 kJ/mol on average (0.4% of a typical barrier), and by at most 3.", "separate_reactants": {"about": "The zero of every level is the cluster alone at 1 mol/L, and the etchant together with its waters at 1 mol/L, each in the continuum. Its metal has taken up no more water there, so the other levels include any that it then binds.", "cluster": {"centre": "Cd2", "centre's_charge": 1.44, "centre's_neighbours": [{"atoms": "Cd2–S5", "group": "SH, which leaves", "length_ang": 2.434, "bond_order": 0.43, "charge": -0.8, "hydrogen_bonds_accepted": 0}, {"atoms": "Cd2–O1", "group": "OH", "length_ang": 2.106, "bond_order": 0.26, "charge": -1.19, "hydrogen_bonds_accepted": 0, "angle_from_the_leaving_atom": 153}, {"atoms": "Cd2–O3", "group": "OH₂", "length_ang": 2.428, "bond_order": 0.06, "charge": -0.82, "hydrogen_bonds_accepted": 0, "angle_from_the_leaving_atom": 102}, {"atoms": "Cd2–O4", "group": "OH₂", "length_ang": 2.427, "bond_order": 0.06, "charge": -0.82, "hydrogen_bonds_accepted": 0, "angle_from_the_leaving_atom": 107}], "highest_filled_eV": -8.854, "lowest_empty_eV": 0.492, "imaginary_modes_counted_as_real_per_cm": ["48i", "17i"]}, "etchant_with_its_waters": {"molecules": "H₃O⁺ + 3 H₂O", "highest_filled_eV": -12.24, "imaginary_modes_counted_as_real_per_cm": ["30i"]}}, "mechanism": "hydrolysis, in which the metal's uptake of water isn't counted as a step of its own", "lowest_path_found": [{"point": "the reactants' complex", "molecules": "CdH₁₁SO₅⁺ + 2 H₂O", "free_energy_at_25_C_kJ_per_mol": {"ωB97M-V": -51.7, "PBE0-D3(BJ)": -42.1, "r²SCAN-D4": -48.6, "LC-ωPBE-D3(BJ)": -43.7, "ωB97M-V in C-PCM": -67.0}, "energy_without_thermal_terms_by_ωB97M-V_kJ_per_mol": -127.9, "centre": "Cd2", "centre's_charge": 1.49, "centre's_neighbours": [{"atoms": "Cd2–S5", "group": "SH, which leaves", "length_ang": 2.509, "bond_order": 0.36, "charge": -0.77, "hydrogen_bonds_accepted": 1}, {"atoms": "Cd2–O3", "group": "OH₂", "length_ang": 2.437, "bond_order": 0.07, "charge": -0.81, "hydrogen_bonds_accepted": 0, "angle_from_the_leaving_atom": 100}, {"atoms": "Cd2–O4", "group": "OH₂", "length_ang": 2.371, "bond_order": 0.09, "charge": -0.81, "hydrogen_bonds_accepted": 0, "angle_from_the_leaving_atom": 179}, {"atoms": "Cd2–O6", "group": "OH₂", "length_ang": 2.461, "bond_order": 0.07, "charge": -0.79, "hydrogen_bonds_accepted": 1, "angle_from_the_leaving_atom": 101}, {"atoms": "Cd2–O8", "group": "OH₂", "length_ang": 2.423, "bond_order": 0.08, "charge": -0.82, "hydrogen_bonds_accepted": 0, "angle_from_the_leaving_atom": 99}, {"atoms": "Cd2–O9", "group": "OH₂", "length_ang": 2.416, "bond_order": 0.08, "charge": -0.81, "hydrogen_bonds_accepted": 0, "angle_from_the_leaving_atom": 100}], "imaginary_modes_counted_as_real_per_cm": ["46i"]}, {"point": "saddle 1", "what": "Between the two ends of its descents, Cd2–O4 forms, Cd2–O8 forms and Cd2–S5 breaks.", "unstable_mode_per_cm": "74i", "that_mode_mostly_changes": ["Cd2–S5"], "free_energy_at_25_C_kJ_per_mol": {"ωB97M-V": 1.5, "PBE0-D3(BJ)": 14.8, "r²SCAN-D4": 3.6, "LC-ωPBE-D3(BJ)": 11.7, "ωB97M-V in C-PCM": -14.5}, "energy_without_thermal_terms_by_ωB97M-V_kJ_per_mol": -71.9, "centre": "Cd2", "centre's_charge": 1.57, "centre's_neighbours": [{"atoms": "Cd2–S5", "group": "SH, which leaves", "length_ang": 3.284, "bond_order": 0.07, "charge": -0.81, "hydrogen_bonds_accepted": 2}, {"atoms": "Cd2–O1", "group": "OH₂", "length_ang": 2.351, "bond_order": 0.1, "charge": -0.8, "hydrogen_bonds_accepted": 0, "angle_from_the_leaving_atom": 89}, {"atoms": "Cd2–O3", "group": "OH₂", "length_ang": 2.379, "bond_order": 0.1, "charge": -0.82, "hydrogen_bonds_accepted": 0, "angle_from_the_leaving_atom": 141}, {"atoms": "Cd2–O4", "group": "OH₂", "length_ang": 2.386, "bond_order": 0.1, "charge": -0.82, "hydrogen_bonds_accepted": 0, "angle_from_the_leaving_atom": 64}, {"atoms": "Cd2–O7", "group": "OH₂", "length_ang": 2.377, "bond_order": 0.1, "charge": -0.82, "hydrogen_bonds_accepted": 0, "angle_from_the_leaving_atom": 141}, {"atoms": "Cd2–O8", "group": "OH₂", "length_ang": 2.392, "bond_order": 0.1, "charge": -0.82, "hydrogen_bonds_accepted": 0, "angle_from_the_leaving_atom": 63}, {"atoms": "Cd2–O9", "group": "OH₂", "length_ang": 2.345, "bond_order": 0.11, "charge": -0.8, "hydrogen_bonds_accepted": 0, "angle_from_the_leaving_atom": 89}]}, {"point": "the products' complex", "molecules": "CdH₁₂O₆²⁺ + HS⁻ + H₂O", "free_energy_at_25_C_kJ_per_mol": {"ωB97M-V": -11.0, "PBE0-D3(BJ)": -1.2, "r²SCAN-D4": -9.3, "LC-ωPBE-D3(BJ)": -5.0, "ωB97M-V in C-PCM": -21.9}, "energy_without_thermal_terms_by_ωB97M-V_kJ_per_mol": -78.8, "centre": "Cd2", "centre's_charge": 1.59, "centre's_neighbours": [{"atoms": "Cd2–S5", "group": "SH, which leaves", "length_ang": 4.288, "bond_order": 0, "charge": -0.79, "hydrogen_bonds_accepted": 3}, {"atoms": "Cd2–O1", "group": "OH₂", "length_ang": 2.332, "bond_order": 0.11, "charge": -0.82, "hydrogen_bonds_accepted": 0}, {"atoms": "Cd2–O3", "group": "OH₂", "length_ang": 2.35, "bond_order": 0.1, "charge": -0.8, "hydrogen_bonds_accepted": 0}, {"atoms": "Cd2–O4", "group": "OH₂", "length_ang": 2.345, "bond_order": 0.1, "charge": -0.8, "hydrogen_bonds_accepted": 0}, {"atoms": "Cd2–O7", "group": "OH₂", "length_ang": 2.334, "bond_order": 0.11, "charge": -0.82, "hydrogen_bonds_accepted": 0}, {"atoms": "Cd2–O8", "group": "OH₂", "length_ang": 2.353, "bond_order": 0.1, "charge": -0.8, "hydrogen_bonds_accepted": 0}, {"atoms": "Cd2–O9", "group": "OH₂", "length_ang": 2.315, "bond_order": 0.12, "charge": -0.83, "hydrogen_bonds_accepted": 0}]}], "barrier": {"at_25_C_kJ_per_mol": {"ωB97M-V": 53.2, "PBE0-D3(BJ)": 56.8, "r²SCAN-D4": 52.3, "LC-ωPBE-D3(BJ)": 55.4, "ωB97M-V in C-PCM": 52.5}, "range_over_the_methods_kJ_per_mol": 4.5, "that_range_as_percent_of_ωB97M-V's_barrier": 8, "by_ωB97M-V_it_runs": "from the reactants' complex to saddle 1", "its_parts_by_ωB97M-V_kJ_per_mol": {"energy_in_a_vacuum": 92.7, "the_continuum": -36.7, "zero_point_energy": -3.4, "thermal_enthalpy": -1.2, "minus_T_times_entropy": 1.8}, "the_same_rise_by_the_structures'_B3LYP-D4_kJ_per_mol": 57.3}, "rates": [{"celsius": 25, "barrier_by_ωB97M-V_kJ_per_mol": 53.2, "log10_of_the_rate_per_second_with_1_mol_per_L_of_etchant": {"ωB97M-V": 3.5, "PBE0-D3(BJ)": 2.8, "r²SCAN-D4": 3.6, "LC-ωPBE-D3(BJ)": 3.1, "ωB97M-V in C-PCM": 3.6}}, {"celsius": 80, "barrier_by_ωB97M-V_kJ_per_mol": 53.6, "log10_of_the_rate_per_second_with_1_mol_per_L_of_etchant": {"ωB97M-V": 4.9, "PBE0-D3(BJ)": 4.4, "r²SCAN-D4": 5.1, "LC-ωPBE-D3(BJ)": 4.6, "ωB97M-V in C-PCM": 5.0}}, {"celsius": 160, "barrier_by_ωB97M-V_kJ_per_mol": 54.2, "log10_of_the_rate_per_second_with_1_mol_per_L_of_etchant": {"ωB97M-V": 6.4, "PBE0-D3(BJ)": 6.0, "r²SCAN-D4": 6.5, "LC-ωPBE-D3(BJ)": 6.1, "ωB97M-V in C-PCM": 6.5}}], "net_reaction": {"about": "That bond's reaction with the neutral reagent, between separate molecules in the continuum with no explicit water, each at 1 mol/L but for water, which is pure. Against eight measured equilibria, ωB97M-V's net reactions are 28 kJ/mol (109%) too favourable for the four in which HF replaces a borate's OH, and 6 (47%) off on average for the rest.", "smiles": "O + [OH][Cd](<-[OH2])(<-[OH2])[SH] >> S + [OH][Cd]([OH])(<-[OH2])<-[OH2]", "free_energy_at_25_C_kJ_per_mol": {"ωB97M-V": 68.5, "PBE0-D3(BJ)": 75.3, "r²SCAN-D4": 68.2, "LC-ωPBE-D3(BJ)": 67.4, "CCSD(T)": 67.7, "ωB97M-V in C-PCM": 73.2}, "energy_without_thermal_terms_by_ωB97M-V_kJ_per_mol": 89.6}, "starts_in_the_search": 11245, "series": ["Cd(OH)(H₂O)₂ bound to a chalcogen, in which what changes is the group that leaves", "Cd(OH)(H₂O)₂–SH with each etchant"], "structures_ang": {"the separate cluster": ["O -1.230 -1.822 -0.139", "Cd -0.392 0.016 0.456", "O -0.265 1.089 -1.719", "O 1.861 -0.698 -0.098", "S -0.197 1.925 1.953", "H -2.019 -1.991 0.397", "H -0.270 0.427 -2.430", "H -1.048 1.638 -1.887", "H 1.962 -1.656 0.026", "H 2.520 -0.301 0.495", "H -0.922 1.372 2.946"], "the reactants' complex": ["O 2.441 0.428 2.455", "Cd -0.567 -0.475 0.256", "O -2.393 -1.843 -0.599", "O -1.257 0.821 -1.606", "S 0.161 -1.873 2.208", "O 0.983 1.429 0.414", "O 1.400 1.168 -2.272", "O 0.889 -1.403 -1.445", "O -2.212 0.939 1.320", "H 3.317 0.077 2.230", "H -2.431 -2.685 -0.118", "H -2.236 -2.094 -1.524", "H -0.432 1.044 -2.093", "H -2.863 1.253 0.671", "H -0.675 -1.283 3.087", "H 1.851 -0.363 2.496", "H -1.789 0.295 -2.223", "H 1.611 1.182 1.143", "H 1.493 1.460 -1.336", "H 0.525 2.229 0.717", "H 1.655 -1.867 -1.071", "H 1.258 -0.607 -1.891", "H 2.005 1.708 -2.802", "H -2.732 0.460 1.985"], "saddle 1": ["O 0.213 -0.206 -2.227", "Cd -0.337 0.158 0.029", "O 0.851 -1.752 0.805", "O -0.639 2.465 -0.499", "S -3.356 1.067 -0.888", "O 3.418 -1.151 -0.004", "O 1.828 1.058 0.422", "O -1.928 -1.598 -0.295", "O -0.950 0.567 2.255", "H -0.465 -0.736 -2.677", "H 0.488 -2.557 0.406", "H 1.791 -1.707 0.515", "H -1.614 2.332 -0.661", "H -0.893 -0.242 2.791", "H -3.779 1.260 0.379", "H 0.249 0.629 -2.723", "H -0.577 3.027 0.291", "H 4.187 -1.339 0.558", "H 2.521 0.388 0.221", "H 3.697 -1.376 -0.906", "H -2.183 -2.009 0.548", "H -2.649 -0.940 -0.501", "H 2.000 1.806 -0.171", "H -1.875 0.856 2.333"], "the products' complex": ["O 0.157 -1.683 -0.424", "Cd -0.609 0.520 -0.387", "O -2.828 -0.128 0.039", "O -1.266 2.770 -0.400", "S 3.247 -1.240 0.263", "O 1.171 -1.453 2.689", "O 1.571 1.147 -0.934", "O -1.127 0.417 -2.680", "O -0.271 0.679 1.898", "H -0.252 -2.214 0.279", "H -2.982 -0.271 0.988", "H -3.048 -0.976 -0.382", "H 3.431 -2.274 -0.582", "H -1.010 3.223 -1.221", "H -2.231 2.870 -0.349", "H 1.125 -1.633 -0.183", "H 1.653 -1.353 3.525", "H -2.080 0.507 -2.846", "H 1.681 1.292 -1.888", "H 1.871 -1.552 1.996", "H 2.186 0.394 -0.705", "H -0.887 -0.445 -3.061", "H 0.282 -0.080 2.234", "H 0.217 1.484 2.131"]}, "run_times": ["search by a learned potential (OrbMol-v2) plus a model of solvation (24 atoms): 557 s on 32 vCPUs (Intel Xeon).", "convergence of saddles, with the descents to their ends, by B3LYP-D4 in C-PCM water, in PySCF, 2 runs (24 atoms): 427 to 517 s each on 8 vCPUs (AMD EPYC, Intel Xeon).", "relaxation of the lowest candidates by B3LYP-D4 in C-PCM water, in PySCF, 6 runs (24 atoms): 53 to 1,498 s each on 8 vCPUs (AMD EPYC, Intel Xeon).", "search by a learned potential (OrbMol-v2) plus a model of solvation, 6 runs (11 to 24 atoms): 85 to 697 s each on 16 vCPUs (AMD EPYC, Intel Xeon).", "vibrations by B3LYP-D4 in C-PCM water, in PySCF, 5 runs (24 atoms): 641 to 767 s each on 16 vCPUs (AMD EPYC, Intel Xeon).", "def2-TZVPD single points in PySCF, in four functionals in SMD water, and in ωB97M-V also in C-PCM and a vacuum, 12 runs (3 to 24 atoms): 17 to 717 s each on 4 vCPUs (AMD EPYC, Intel Xeon).", "relaxation of the lowest candidates by B3LYP-D4 in C-PCM water, in PySCF, 5 runs (3 to 13 atoms): 16 to 227 s each on 4 vCPUs (AMD EPYC, Intel Xeon).", "vibrations by B3LYP-D4 in C-PCM water, in PySCF, 5 runs (3 to 13 atoms): 7 to 230 s each on 4 vCPUs (AMD EPYC, Intel Xeon).", "search by a learned potential (OrbMol-v2) plus a model of solvation, 2 runs (3 atoms): 10 to 12 s each on 4 vCPUs (AMD EPYC)."]}